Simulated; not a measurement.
{"formula": "WSb2O6", "space_group": "P-1", "property": "infrared spectrum", "method": {"name": "r²SCAN, from the harmonic vibrations at Γ and the Born charges", "program": "dft", "known_error": "In our tests of r²SCAN on 200 measured infrared and Raman lines of 41 crystals, half of the frequencies were within 1.6% and nine in ten within 7%, soft ones worst, but no intensity was compared with a measurement."}, "notes": ["By symmetry, the optical modes are 54Ag, seen in Raman spectra alone; and 51Au, seen in infrared spectra alone.", "Only a few kinds of bond are examined in naming a mode's motion, so it may also stretch others.", "The lines are at their harmonic, transverse frequencies. Stability away from Γ wasn't calculated. Intensities are areas, averaged over directions and for a mole of the formula as it's written. A relative one has the largest as 100, and is null where symmetry forbids the line. Only the main shares of the kinetic energy are given.", "The values leave out spin–orbit coupling.", "The remaining notes are on the crystal's structure and ground state.", "The gap in r²SCAN is typically 20 to 30% too narrow, by our tests."], "caution": "Some of these results are doubtful; see the notes after them.", "structure": {"cell": {"a": 7.471, "b": 7.501, "c": 10.252, "alpha": 70.81, "beta": 71.17, "gamma": 83.31}, "sites": [["W", "2i", 0.2277, 0.2714, 0.0107], ["W", "2i", 0.2681, 0.7734, -0.0002], ["Sb", "2i", 0.0683, 0.1255, 0.671], ["Sb", "2i", 0.1279, 0.5683, 0.6682], ["Sb", "2i", 0.3787, 0.9235, 0.3335], ["Sb", "2i", 0.425, 0.374, 0.3319], ["O", "2i", 0.0246, 0.7439, 0.9432], ["O", "2i", 0.0895, 0.7337, 0.1866], ["O", "2i", 0.1241, 0.8023, 0.434], ["O", "2i", 0.1942, 0.3774, 0.5635], ["O", "2i", 0.2424, 0.0895, 0.1852], ["O", "2i", 0.2504, 0.4747, 0.0599], ["O", "2i", 0.2453, 0.0253, 0.9435], ["O", "2i", 0.2659, 0.4031, 0.813], ["O", "2i", 0.3079, 0.1173, 0.4354], ["O", "2i", 0.3833, 0.69, 0.5626], ["O", "2i", 0.4011, 0.7576, 0.8147], ["O", "2i", 0.4749, 0.7541, 0.0577]], "relaxed_in": "r²SCAN", "starting_structure": "a calculated one from the Materials Cloud three-dimensional crystals database, as copied in the data set Massive Atomic Diversity"}, "values": {"infrared_active_lines": 51, "strongest_line_cm-1": 370, "its_intensity_km_per_mol": 1331, "total_intensity_km_per_mol": 13621, "highest_polar_longitudinal_frequency_cm-1": 950, "lines": [{"frequency_cm-1": 45, "symmetry": "Ag", "relative_intensity": null, "raman_active": true, "kinetic_energy": "Sb 79%"}, {"frequency_cm-1": 46, "symmetry": "Ag", "relative_intensity": null, "raman_active": true, "kinetic_energy": "Sb 81%"}, {"frequency_cm-1": 51, "symmetry": "Au", "relative_intensity": 16, "raman_active": false, "kinetic_energy": "Sb 47%, W 37%, O 16%"}, {"frequency_cm-1": 64, "symmetry": "Au", "relative_intensity": 3, "raman_active": false, "kinetic_energy": "Sb 79%"}, {"frequency_cm-1": 71, "symmetry": "Ag", "relative_intensity": null, "raman_active": true, "kinetic_energy": "Sb 48%, W 38%"}, {"frequency_cm-1": 74, "symmetry": "Ag", "relative_intensity": null, "raman_active": true, "kinetic_energy": "Sb 69%, W 20%"}, {"frequency_cm-1": 80, "symmetry": "Ag", "relative_intensity": null, "raman_active": true, "kinetic_energy": "Sb 77%, O 19%"}, {"frequency_cm-1": 86, "symmetry": "Ag", "relative_intensity": null, "raman_active": true, "kinetic_energy": "Sb 48%, W 43%"}, {"frequency_cm-1": 87, "symmetry": "Au", "relative_intensity": 1, "raman_active": false, "kinetic_energy": "W 48%, Sb 42%"}, {"frequency_cm-1": 92, "symmetry": "Au", "relative_intensity": 0, "raman_active": false, "kinetic_energy": "Sb 86%"}, {"frequency_cm-1": 93, "symmetry": "Au", "relative_intensity": 0, "raman_active": false, "kinetic_energy": "Sb 85%"}, {"frequency_cm-1": 93, "symmetry": "Ag", "relative_intensity": null, "raman_active": true, "kinetic_energy": "W 68%, Sb 20%"}, {"frequency_cm-1": 96, "symmetry": "Ag", "relative_intensity": null, "raman_active": true, "kinetic_energy": "Sb 86%"}, {"frequency_cm-1": 108, "symmetry": "Au", "relative_intensity": 56, "raman_active": false, "kinetic_energy": "Sb 48%, O 28%, W 24%"}, {"frequency_cm-1": 114, "symmetry": "Ag", "relative_intensity": null, "raman_active": true, "kinetic_energy": "O 73%, Sb 18%"}, {"frequency_cm-1": 130, "symmetry": "Ag", "relative_intensity": null, "raman_active": true, "kinetic_energy": "O 61%, Sb 33%"}, {"frequency_cm-1": 132, "symmetry": "Ag", "relative_intensity": null, "raman_active": true, "kinetic_energy": "Sb 73%, O 23%"}, {"frequency_cm-1": 136, "symmetry": "Au", "relative_intensity": 2, "raman_active": false, "kinetic_energy": "Sb 92%"}, {"frequency_cm-1": 137, "symmetry": "Au", "relative_intensity": 3, "raman_active": false, "kinetic_energy": "Sb 88%"}, {"frequency_cm-1": 137, "symmetry": "Ag", "relative_intensity": null, "raman_active": true, "kinetic_energy": "Sb 42%, W 31%, O 27%"}, {"frequency_cm-1": 142, "symmetry": "Ag", "relative_intensity": null, "raman_active": true, "kinetic_energy": "W 49%, O 36%"}, {"frequency_cm-1": 152, "symmetry": "Ag", "relative_intensity": null, "raman_active": true, "kinetic_energy": "O 45%, Sb 38%, W 17%"}, {"frequency_cm-1": 158, "symmetry": "Au", "relative_intensity": 7, "raman_active": false, "kinetic_energy": "O 56%, W 27%, Sb 17%"}, {"frequency_cm-1": 160, "symmetry": "Ag", "relative_intensity": null, "raman_active": true, "kinetic_energy": "Sb 55%, O 30%"}, {"frequency_cm-1": 162, "symmetry": "Au", "relative_intensity": 14, "raman_active": false, "kinetic_energy": "O 49%, Sb 36%, W 15%"}, {"frequency_cm-1": 164, "symmetry": "Au", "relative_intensity": 9, "raman_active": false, "kinetic_energy": "O 44%, Sb 39%, W 17%"}, {"frequency_cm-1": 167, "symmetry": "Ag", "relative_intensity": null, "raman_active": true, "kinetic_energy": "Sb 59%, O 37%"}, {"frequency_cm-1": 169, "symmetry": "Au", "relative_intensity": 11, "raman_active": false, "kinetic_energy": "Sb 46%, O 45%"}, {"frequency_cm-1": 172, "symmetry": "Ag", "relative_intensity": null, "raman_active": true, "kinetic_energy": "Sb 56%, O 26%, W 18%"}, {"frequency_cm-1": 174, "symmetry": "Au", "relative_intensity": 0, "raman_active": false, "kinetic_energy": "Sb 61%, O 37%"}, {"frequency_cm-1": 179, "symmetry": "Au", "relative_intensity": 1, "raman_active": false, "kinetic_energy": "Sb 61%, O 33%"}, {"frequency_cm-1": 182, "symmetry": "Au", "relative_intensity": 0, "raman_active": false, "kinetic_energy": "O 53%, Sb 29%, W 18%"}, {"frequency_cm-1": 184, "symmetry": "Ag", "relative_intensity": null, "raman_active": true, "kinetic_energy": "Sb 60%, O 32%"}, {"frequency_cm-1": 193, "symmetry": "Au", "relative_intensity": 4, "raman_active": false, "kinetic_energy": "O 89%"}, {"frequency_cm-1": 194, "symmetry": "Ag", "relative_intensity": null, "raman_active": true, "kinetic_energy": "W 49%, O 32%, Sb 19%"}, {"frequency_cm-1": 197, "symmetry": "Ag", "relative_intensity": null, "raman_active": true, "kinetic_energy": "W 55%, O 33%"}, {"frequency_cm-1": 206, "symmetry": "Au", "relative_intensity": 1, "raman_active": false, "kinetic_energy": "W 62%, O 20%, Sb 18%"}, {"frequency_cm-1": 219, "symmetry": "Au", "relative_intensity": 15, "raman_active": false, "kinetic_energy": "W 49%, O 43%"}, {"frequency_cm-1": 222, "symmetry": "Ag", "relative_intensity": null, "raman_active": true, "kinetic_energy": "O 75%, Sb 20%"}, {"frequency_cm-1": 227, "symmetry": "Ag", "relative_intensity": null, "raman_active": true, "kinetic_energy": "O 74%, Sb 19%"}, {"frequency_cm-1": 228, "symmetry": "Au", "relative_intensity": 3, "raman_active": false, "kinetic_energy": "O 73%, W 16%"}, {"frequency_cm-1": 242, "symmetry": "Ag", "relative_intensity": null, "raman_active": true, "kinetic_energy": "O 78%, Sb 17%"}, {"frequency_cm-1": 243, "symmetry": "Au", "relative_intensity": 18, "raman_active": false, "kinetic_energy": "O 74%, Sb 16%"}, {"frequency_cm-1": 248, "symmetry": "Ag", "relative_intensity": null, "raman_active": true, "kinetic_energy": "O 70%, Sb 29%"}, {"frequency_cm-1": 256, "symmetry": "Au", "relative_intensity": 14, "raman_active": false, "kinetic_energy": "O 84%"}, {"frequency_cm-1": 259, "symmetry": "Au", "relative_intensity": 0, "raman_active": false, "kinetic_energy": "O 84%"}, {"frequency_cm-1": 264, "symmetry": "Ag", "relative_intensity": null, "raman_active": true, "kinetic_energy": "O 98%"}, {"frequency_cm-1": 266, "symmetry": "Au", "relative_intensity": 19, "raman_active": false, "kinetic_energy": "O 82%"}, {"frequency_cm-1": 270, "symmetry": "Ag", "relative_intensity": null, "raman_active": true, "kinetic_energy": "O 84%"}, {"frequency_cm-1": 281, "symmetry": "Ag", "relative_intensity": null, "raman_active": true, "kinetic_energy": "O 92%"}, {"frequency_cm-1": 284, "symmetry": "Au", "relative_intensity": 8, "raman_active": false, "kinetic_energy": "O 90%"}, {"frequency_cm-1": 288, "symmetry": "Ag", "relative_intensity": null, "raman_active": true, "kinetic_energy": "O 92%"}, {"frequency_cm-1": 296, "symmetry": "Au", "relative_intensity": 18, "raman_active": false, "kinetic_energy": "O 83%"}, {"frequency_cm-1": 311, "symmetry": "Au", "relative_intensity": 20, "raman_active": false, "kinetic_energy": "O 87%"}, {"frequency_cm-1": 318, "symmetry": "Ag", "relative_intensity": null, "raman_active": true, "kinetic_energy": "O 90%"}, {"frequency_cm-1": 321, "symmetry": "Au", "relative_intensity": 23, "raman_active": false, "kinetic_energy": "O 82%"}, {"frequency_cm-1": 323, "symmetry": "Ag", "relative_intensity": null, "raman_active": true, "kinetic_energy": "O 84%"}, {"frequency_cm-1": 329, "symmetry": "Au", "relative_intensity": 23, "raman_active": false, "kinetic_energy": "O 92%"}, {"frequency_cm-1": 333, "symmetry": "Ag", "relative_intensity": null, "raman_active": true, "kinetic_energy": "O 88%"}, {"frequency_cm-1": 349, "symmetry": "Ag", "relative_intensity": null, "raman_active": true, "kinetic_energy": "O 85%"}, {"frequency_cm-1": 350, "symmetry": "Au", "relative_intensity": 26, "raman_active": false, "kinetic_energy": "O 90%"}, {"frequency_cm-1": 356, "symmetry": "Au", "relative_intensity": 5, "raman_active": false, "kinetic_energy": "O 88%"}, {"frequency_cm-1": 360, "symmetry": "Au", "relative_intensity": 40, "raman_active": false, "kinetic_energy": "O 93%"}, {"frequency_cm-1": 370, "symmetry": "Ag", "relative_intensity": null, "raman_active": true, "kinetic_energy": "O 76%, W 20%"}, {"frequency_cm-1": 370, "symmetry": "Au", "relative_intensity": 100, "raman_active": false, "kinetic_energy": "O 66%, W 19%"}, {"frequency_cm-1": 379, "symmetry": "Ag", "relative_intensity": null, "raman_active": true, "kinetic_energy": "O 85%"}, {"frequency_cm-1": 382, "symmetry": "Au", "relative_intensity": 16, "raman_active": false, "kinetic_energy": "O 92%"}, {"frequency_cm-1": 389, "symmetry": "Ag", "relative_intensity": null, "raman_active": true, "kinetic_energy": "O 86%"}, {"frequency_cm-1": 418, "symmetry": "Ag", "relative_intensity": null, "raman_active": true, "kinetic_energy": "O 94%"}, {"frequency_cm-1": 421, "symmetry": "Ag", "relative_intensity": null, "raman_active": true, "kinetic_energy": "O 95%"}, {"frequency_cm-1": 426, "symmetry": "Au", "relative_intensity": 3, "raman_active": false, "kinetic_energy": "O 98%"}, {"frequency_cm-1": 426, "symmetry": "Au", "relative_intensity": 14, "raman_active": false, "kinetic_energy": "O 97%"}, {"frequency_cm-1": 426, "symmetry": "Ag", "relative_intensity": null, "raman_active": true, "kinetic_energy": "O 97%"}, {"frequency_cm-1": 438, "symmetry": "Au", "relative_intensity": 23, "raman_active": false, "kinetic_energy": "O 91%"}, {"frequency_cm-1": 444, "symmetry": "Ag", "relative_intensity": null, "raman_active": true, "kinetic_energy": "O 88%"}, {"frequency_cm-1": 447, "symmetry": "Ag", "relative_intensity": null, "raman_active": true, "kinetic_energy": "O 89%"}, {"frequency_cm-1": 454, "symmetry": "Au", "relative_intensity": 61, "raman_active": false, "kinetic_energy": "O 91%"}, {"frequency_cm-1": 481, "symmetry": "Ag", "relative_intensity": null, "raman_active": true, "kinetic_energy": "O 95%"}, {"frequency_cm-1": 491, "symmetry": "Au", "relative_intensity": 3, "raman_active": false, "kinetic_energy": "O 92%"}, {"frequency_cm-1": 493, "symmetry": "Au", "relative_intensity": 0, "raman_active": false, "kinetic_energy": "O 92%"}, {"frequency_cm-1": 497, "symmetry": "Ag", "relative_intensity": null, "raman_active": true, "kinetic_energy": "O 89%"}, {"frequency_cm-1": 537, "symmetry": "Au", "relative_intensity": 89, "raman_active": false, "kinetic_energy": "O 93%"}, {"frequency_cm-1": 561, "symmetry": "Ag", "relative_intensity": null, "raman_active": true, "kinetic_energy": "O 95%"}, {"frequency_cm-1": 562, "symmetry": "Ag", "relative_intensity": null, "raman_active": true, "kinetic_energy": "O 96%"}, {"frequency_cm-1": 574, "symmetry": "Au", "relative_intensity": 14, "raman_active": false, "kinetic_energy": "O 94%", "motion": "stretches W–O"}, {"frequency_cm-1": 604, "symmetry": "Ag", "relative_intensity": null, "raman_active": true, "kinetic_energy": "O 96%"}, {"frequency_cm-1": 645, "symmetry": "Au", "relative_intensity": 9, "raman_active": false, "kinetic_energy": "O 96%"}, {"frequency_cm-1": 649, "symmetry": "Au", "relative_intensity": 24, "raman_active": false, "kinetic_energy": "O 96%"}, {"frequency_cm-1": 652, "symmetry": "Ag", "relative_intensity": null, "raman_active": true, "kinetic_energy": "O 96%", "motion": "stretches W–O"}, {"frequency_cm-1": 668, "symmetry": "Au", "relative_intensity": 51, "raman_active": false, "kinetic_energy": "O 95%"}, {"frequency_cm-1": 672, "symmetry": "Ag", "relative_intensity": null, "raman_active": true, "kinetic_energy": "O 95%", "motion": "stretches W–O"}, {"frequency_cm-1": 674, "symmetry": "Ag", "relative_intensity": null, "raman_active": true, "kinetic_energy": "O 95%", "motion": "stretches W–O"}, {"frequency_cm-1": 683, "symmetry": "Ag", "relative_intensity": null, "raman_active": true, "kinetic_energy": "O 94%"}, {"frequency_cm-1": 692, "symmetry": "Au", "relative_intensity": 92, "raman_active": false, "kinetic_energy": "O 96%", "motion": "stretches W–O"}, {"frequency_cm-1": 699, "symmetry": "Au", "relative_intensity": 67, "raman_active": false, "kinetic_energy": "O 95%", "motion": "stretches W–O"}, {"frequency_cm-1": 712, "symmetry": "Au", "relative_intensity": 78, "raman_active": false, "kinetic_energy": "O 94%", "motion": "stretches W–O"}, {"frequency_cm-1": 713, "symmetry": "Ag", "relative_intensity": null, "raman_active": true, "kinetic_energy": "O 97%", "motion": "stretches W–O"}, {"frequency_cm-1": 720, "symmetry": "Ag", "relative_intensity": null, "raman_active": true, "kinetic_energy": "O 95%", "motion": "stretches W–O"}, {"frequency_cm-1": 741, "symmetry": "Au", "relative_intensity": 9, "raman_active": false, "kinetic_energy": "O 95%", "motion": "stretches W–O"}, {"frequency_cm-1": 745, "symmetry": "Au", "relative_intensity": 7, "raman_active": false, "kinetic_energy": "O 95%", "motion": "stretches W–O"}, {"frequency_cm-1": 801, "symmetry": "Ag", "relative_intensity": null, "raman_active": true, "kinetic_energy": "O 90%", "motion": "stretches W–O"}, {"frequency_cm-1": 832, "symmetry": "Ag", "relative_intensity": null, "raman_active": true, "kinetic_energy": "O 99%", "motion": "stretches W–O"}, {"frequency_cm-1": 947, "symmetry": "Au", "relative_intensity": 0, "raman_active": false, "kinetic_energy": "O 98%", "motion": "stretches W–O"}, {"frequency_cm-1": 950, "symmetry": "Au", "relative_intensity": 0, "raman_active": false, "kinetic_energy": "O 98%", "motion": "stretches W–O"}, {"frequency_cm-1": 985, "symmetry": "Ag", "relative_intensity": null, "raman_active": true, "kinetic_energy": "O 99%", "motion": "stretches W–O"}]}, "ground_state": {"method": "r²SCAN", "program": "dft", "energy_above_hull_meV_per_atom": 0, "magnetic_order": "none"}, "notes_on_the_results": {"notes": ["The second strongest line, at 692 cm⁻¹, is 92% as strong as the strongest, so a small error could make them change places.", "The Born charges, as means over directions and each element's atoms, are 7.91 for W, 4.15 for Sb and −2.70 for O. A line's dipole needn't follow from the mean Born charges, since their principal values run from 2.93 to 5.63 for Sb and from −5.93 to −0.86 for O."]}, "run_times": {"this_property": ["r²SCAN DFPT Γ-point phonons, permittivity and Born charges with their ground state (36 atoms, 40 k-points, further k-points of its own for the field's response): 6.6 min on 16 vCPUs (AMD EPYC).", "r²SCAN DFPT Γ-point phonons with their ground state (36 atoms, 140 k-points): 23 min on 16 vCPUs (AMD EPYC).", "Together these used 7.8 vCPU-hours."]}}